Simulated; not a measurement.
{"formula": "CaGdGa3O7", "space_group": "Cmm2", "property": "relaxed structure and formation energy", "method": {"name": "r²SCAN", "program": "dft", "known_error": "On oxides and halides in our tests, it missed measured formation enthalpies by 0.07 eV per atom and volumes by 1% on average. Its competing phases and elements may have used any of our builds. Put on one zero, their energies agreed within 0.13 meV per atom in nine of ten, but about one magnetic run in fifty ended in another state."}, "notes": ["A learned potential took the relaxation's first steps, and DFT finished it. No distortion of lower symmetry was looked for, except any that an order of spins or orbitals brings, so the crystal may be unstable against one.", "The hull is built from a list of measured and predicted phases of these elements, in the same method. Most of those were relaxed by a learned potential and then loosely by DFT, which in a few left the potential's cell as it was.", "A label such as Ga1 counts that element's sites, in the structure's order.", "Our list of phases has no other structure of this formula, so none was compared.", "The gap in r²SCAN is typically 20 to 30% too narrow, by our tests.", "r²SCAN can choose the wrong magnetic order, or give one to a crystal that really has none."], "caution": "Some of these results are doubtful; see the notes after them.", "values": {"formation_energy_eV_per_atom": -2.636, "energy_above_hull_meV_per_atom": 44, "cohesive_energy_eV_per_atom": 5.51, "band_gap_eV": 3.88, "gap_is_direct": true, "least_direct_gap_eV": 3.88, "density_g_per_cm3": 5.36, "volume_Å3_per_atom": 13.38, "magnetic_order": "antiferromagnetic", "kind_of_order_is_decided_in_this_method": false, "net_moment_μB_per_formula_unit": 0.0, "dimensions_of_bonding": 3, "is_polar": true, "nearest_neighbours_Å": {"Ga–O": 1.79, "Gd–O": 2.35, "Ca–O": 2.41}, "neighbours": {"Ca": "8 O (6 at 2.41 to 2.59 and 2 at 2.97 Å)", "Gd": "8 O (6 at 2.35 to 2.49 and 2 at 2.86 Å)", "Ga1, Ga2 and Ga3": "4 O at 1.79 to 1.86 Å [GaO₄, with angles of 95 to 123°]", "O1": "2 Ga at 1.82 Å (124° apart) and 2 Ca at 2.42 Å", "O2": "2 Ga at 1.85 Å (122° apart) and 2 Gd at 2.39 Å", "O3": "1 Ga at 1.79 Å, 1 Gd at 2.37 Å and 2 Ca at 2.59 Å", "O4": "1 Ga at 1.80 Å, 2 Gd at 2.49 Å and 1 Ca at 2.56 Å", "O5": "2 Ga at 1.82 and 1.84 Å (111° apart), 1 Ca at 2.41 Å and 1 Gd at 2.86 Å", "O6": "2 Ga at 1.83 and 1.86 Å (110° apart), 1 Gd at 2.35 Å and 1 Ca at 2.97 Å"}, "shortest_distances_of_other_pairs_Å": {"Ga–Ga": 3.02, "Ca–Ga": 3.17, "Gd–Ga": 3.17, "Ca–Ca": 3.55, "Gd–Gd": 3.58}, "lowest_mixture_of_other_formulas": [{"formula": "Gd3Ga5O12", "space_group": "Ia-3d", "share_of_atoms": 0.556, "formation_energy_eV_per_atom": -2.769, "structure_is_from": "the Materials Project"}, {"formula": "Ca3Ga4O9", "space_group": "Cmm2", "share_of_atoms": 0.444, "formation_energy_eV_per_atom": -2.57, "structure_is_from": "the Materials Project"}], "energy_above_that_mixture_meV_per_atom": 44}, "structure": {"cell": {"a": 11.125, "b": 11.11, "c": 5.194}, "sites": [["Ca", "4e", 0, 0.1596, 0], ["Gd", "4d", 0.3389, 0, 0.0313], ["Ga", "4c", 0.25, 0.25, 0.5215], ["Ga", "4d", 0.145, 0, 0.4798], ["Ga", "4e", 0, 0.3548, 0.5543], ["O", "2a", 0, 0, 0.3157], ["O", "2b", 0, 0.5, 0.728], ["O", "4d", 0.1487, 0, 0.8252], ["O", "4e", 0, 0.3683, 0.2084], ["O", "8f", 0.1249, 0.2859, 0.7343], ["O", "8f", 0.2233, 0.1227, 0.3047]], "relaxed_in": "r²SCAN", "before_relaxation": {"source": "a guess, made by putting other elements into another crystal's structure, and relaxing or resizing it with learned potentials", "space_group": "Cmm2", "cell": {"a": 11.128, "b": 11.143, "c": 5.205}, "sites": [["Ca", "4e", 0, 0.1584, 0], ["Gd", "4d", 0.3395, 0, 0.0314], ["Ga", "4c", 0.25, 0.25, 0.5207], ["Ga", "4d", 0.1457, 0, 0.4805], ["Ga", "4e", 0, 0.3543, 0.5534], ["O", "2a", 0, 0, 0.3173], ["O", "2b", 0, 0.5, 0.726], ["O", "4d", 0.149, 0, 0.8264], ["O", "4e", 0, 0.3686, 0.207], ["O", "8f", 0.1245, 0.2847, 0.7341], ["O", "8f", 0.2245, 0.1222, 0.3048]]}}, "notes_on_the_results": {"notes": ["The lowest orders that were compared lie within 1 meV per magnetic atom of each other, so in this method the crystal would order only below about 10 K, if at all, unless other pairs of spins couple more strongly.", "Through its 8 O, Ca shares a face with 1 Ca, edges with 4 Gd and 3 Ga, and corners with 7 Ga. Through its 8 O, Gd shares a face with 1 Gd, edges with 4 Ca and 3 Ga, and corners with 7 Ga. Through its 4 O, Ga1 shares corners with 4 Ca, 4 Gd and 4 Ga (Ga–O–Ga 110 to 111°). Through its 4 O, Ga2 shares edges with 2 Ca and 1 Gd, and corners with 2 Ca, 1 Gd and 3 Ga (Ga–O–Ga 110 to 124°). Through its 4 O, Ga3 shares edges with 1 Ca and 2 Gd, and corners with 1 Ca, 2 Gd and 3 Ga (Ga–O–Ga 111 to 122°).", "The formation energy is relative to fcc Ca, ferromagnetic hcp Gd, α-Ga and O₂ molecules.", "The relaxed crystal is itself among the listed phases, one built by analogy with a form of CaLaGa₃O₇.", "The magnetic order is undecided, since the lowest states are too close to rank with confidence.", "The gap depends on the order: in r²SCAN and on the same k-points, another state, with a net moment of 7.0 μB per formula unit, has a gap that is 0.06 eV narrower.", "The band gap is direct, at Γ."]}, "run_times": {"relaxation_and_ground_state": ["The learned potential PET-OMat, first guess at the structure, which DFT may not use (24 atoms): 13 s on 4 vCPUs (AMD EPYC).", "r²SCAN single point, 6 runs (24 atoms, spin-polarised): from 27 s (24 k-points, light settings) to 49 s (24 k-points) on 4 vCPUs (Intel Xeon), summing to 3.8 min.", "r²SCAN single point, 12 runs (spin-polarised): from 7 s (48 atoms, 16 k-points, light settings) to 54 s (24 atoms, 128 k-points) on 16 vCPUs, summing to 4.2 min.", "r²SCAN relaxation (24 atoms, 24 k-points, spin-polarised, 5 steps): 9 s on 16 vCPUs (AMD EPYC).", "r²SCAN single point with band energies, 2 runs (24 atoms, 128 k-points, spin-polarised): 21 s (bands at 6 k-points) and 42 s (bands at 86 k-points) on 16 vCPUs (AMD EPYC).", "Together these used 1.7 vCPU-hours."]}}